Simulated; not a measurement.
{"formula": "Sc2PdGe", "space_group": "Fm-3m", "property": "orbital make-up of the electronic states", "method": {"name": "r²SCAN, with Löwdin's projections of the states", "program": "our DFT code", "known_error": "In our tests on 61 crystals, our DFT code and VASP agreed within 0.05 eV on a centre and 1 point on a share nine times in ten, but another choice of orbitals often changes a share by 10 to 60% of itself, and typically moves a centre by 0.1 eV, or by 0.3 for an early metal's d and 0.7 for a metal's p."}, "notes": ["Our DFT code projects the states on free atoms' orbitals, made orthogonal by Löwdin's method, and our own script averages over energy, so counts and shares are approximate.", "A shell's centre is the mean energy of the middle 80% of its filled states, over all its element's atoms, and its marks are the means around their 10% and 90% points. Its count includes its share of the bonds, so a formally empty shell has one too.", "Energies are from the Fermi level, and states are counted down to −12 eV, or −17 for Sc 3d, Ge 4s and Ge 4p. A shell may have gaps between its marks, so its centre is a mean and needn't be a level. Weight in a distant band can pull a mark far out, and the centre too.", "Densities of states are of both spins, and are converged to about 5%, except beside narrow peaks and in dips. Those at the Fermi level are averaged over about 0.1 eV, so beside a steep edge they take in its tail.", "The rest of the states lies in shells that aren't named, such as most elements' outer s, or in no orbital, as between the atoms. Most metals' empty p shells aren't projected on, so their neighbours' counts and shares take in part of that weight.", "The d shell of Sc is wide enough to take in part of the neighbours' states, so its weight in the filled states and at the Fermi level can be too high."], "values": {"filled_shells": {"Sc 3d": {"electrons_per_atom": 1.8, "centre_eV": -2.51, "lower_mark_eV": -5.6, "upper_mark_eV": -0.4}, "Pd 4d": {"electrons_per_atom": 9.3, "centre_eV": -3.64, "lower_mark_eV": -4.4, "upper_mark_eV": -2.2}, "Ge 4s": {"electrons_per_atom": 1.5, "centre_eV": -9.15, "lower_mark_eV": -9.8, "upper_mark_eV": -5.1}, "Ge 4p": {"electrons_per_atom": 3.4, "centre_eV": -3.11, "lower_mark_eV": -5.1, "upper_mark_eV": -1.1}}, "states_at_the_fermi_level_per_eV_per_atom": 0.53, "mean_states_per_eV_per_atom_in_ranges_from_the_fermi_level": {"−1.5 to 0 eV": 0.44, "−0.3 to 0 eV": 0.34, "0 to 0.3 eV": 1.16, "0 to 1.5 eV": 1.1}, "shares_at_the_fermi_level_percent": {"Sc 3d": 75, "Pd 4d": 8, "Ge 4p": 4, "Ge 4s": 1, "the rest": 11}, "states_at_the_fermi_level_per_eV_per_atom_of_its_element": {"Sc 3d": 0.8, "Pd 4d": 0.17, "Ge 4s": 0.028, "Ge 4p": 0.085}}, "structure": {"cell": {"a": 6.638}, "sites": [["Sc", "8c", 0.25, 0.25, 0.25], ["Pd", "4a", 0, 0, 0], ["Ge", "4b", 0.5, 0.5, 0.5]], "relaxed_in": "r²SCAN", "starting_structure": "a calculated one from the Alexandria database"}, "ground_state": {"method": "r²SCAN", "program": "our DFT code", "energy_above_hull_meV_per_atom": 86, "magnetic_order": "none"}, "notes_on_the_results": {"notes": ["Within 1.5 eV of the Fermi level the density of states, per eV and atom and averaged over about 0.1 eV, is highest (1.60) at the upper end of that range. Within 1.5 eV of the Fermi level it is lowest (0.19) at −0.35 eV.", "The remaining notes are on the crystal's structure and ground state.", "Another structure of this formula, one from Alexandria in space group P2_1/m, lies 72 meV per atom below the crystal."]}, "run_times": {"this_property": ["Our DFT code, r²SCAN single point with density of states (4 atoms, 9×9×9 k-mesh, 17×17×17 k-mesh for the density of states): 13 s on 4 vCPUs (Intel Xeon)."]}}